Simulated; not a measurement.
{"material": "amorphous Nb₀.₆Si₀.₄O₁.₉₇N₀.₂₂ on GaN", "family": "amorphous insulators on GaN and silicon carbide", "design": {"channel": "GaN", "host": "Nb", "guest": "Si", "share": 0.4, "nitrogen": 0.1}, "what": "one periodic stack of amorphous Nb₀.₆Si₀.₄O₁.₉₇N₀.₂₂ and GaN(0001), with two interfaces", "formula": "Ga120Nb21H18N129O76Si14", "method": "Quenched from the melt with the learned potential PET-MAD, and partly relaxed in r²SCAN with the channel's inner planes held. The barriers use this stack's line-up, HSE06 edges for the channel, and dielectric-dependent PBE0 edges for the vibrating glass. The channel is two mirrored halves, whose backs are capped with hydrogen and face each other across a gap.", "check_against_measurements": {"summary": "Barriers for holes were compared with 18 photoemission values from three groups, mostly of simple oxides on GaN. A change of insulator within one group's values was 0.63 eV off, against 1.03 eV for predicting no change, but among the metal oxides alone it was hardly better than predicting no change. Barriers for electrons failed the same check (1.6 eV off, no better than no change), and oxynitrides, the interface's own dipole and the other properties are unchecked.", "properties": {"barrier for holes": {"bar": "missed, with an error in a change of 0.63 eV, where 0.5 was allowed and predicting no change gives 1.03", "least_change_taken_as_resolved": "0.65 eV"}}, "failed": {"barrier for electrons": "an error in a change of 1.63 eV, against a bar of 0.50 and 1.60 for predicting no change"}}, "known_limit": "Against 12 measured cases on GaN and SiC, ten of this method's conduction edges were within about 0.8 eV, as often high as low. MgO's was about 3 eV too low, and that of an oxide of Al and Ti 1.5 eV too high. So a change in the barrier for electrons between insulators was no better than predicting none.", "caveats": ["By our own rule, a cell is partly crystallised if its cations' strongest Bragg peak is over half a perfect crystal's. Glassy ones have 0.15 to 0.4 of it, and some lie between.", "The hybrid's gaps of these glasses can miss those of real films by about 2 eV either way. Silica's is 9.9 eV against a measured 8.9 (Afanas'ev and Stesmans, 2000), and MgO's barriers on GaN are 2.3 eV for holes and 0.1 for electrons, against a measured 1.2 and 2.8 (Supardan and colleagues, 2019)."], "quench_ps": 13.8, "partly_crystallised": false, "strongest_bragg_peak_of_the_cations": 0.232, "barriers_ev": {"electrons": 0.804, "holes": 1.34}, "r2scan_gap_at_one_k_point_ev": 2.426, "largest_force_left_ev_angstrom": 0.201, "structure_from_learned_potential": {"lattice_angstrom": [[9.567, 5.524, 0.0], [-9.567, 5.524, 0.0], [0.0, 0.0, 47.319]], "sites_fractional": [["Ga", 0.9969, 0.4999, 0.5911], ["Ga", 0.1646, 0.837, 0.5931], ["Ga", 0.9954, 0.0015, 0.5928], ["Ga", 0.1641, 0.334, 0.5898], ["Ga", 0.3323, 0.6676, 0.5934], ["Ga", 0.3256, 0.1647, 0.595], ["Ga", 0.4947, 0.4999, 0.5945], ["Ga", 0.6594, 0.8303, 0.5904], ["Ga", 0.497, 0.9995, 0.5903], ["Ga", 0.6582, 0.3292, 0.5938], ["Ga", 0.8306, 0.6688, 0.5929], ["Ga", 0.8289, 0.1738, 0.5943], ["N", 0.1659, 0.67, 0.5799], ["N", 0.3305, 0.0032, 0.5792], ["N", 0.1635, 0.1659, 0.5786], ["N", 0.3324, 0.5028, 0.579], ["N", 0.4932, 0.8303, 0.5777], ["N", 0.4932, 0.3319, 0.5807], ["N", 0.6624, 0.6624, 0.579], ["N", 0.827, 0.0028, 0.5806], ["N", 0.6634, 0.1682, 0.5786], ["N", 0.8276, 0.4986, 0.5806], ["N", 0.9967, 0.8351, 0.5794], ["N", 0.9963, 0.3336, 0.5782], ["Ga", 0.1676, 0.6678, 0.5383], ["Ga", 0.3328, 0.001, 0.5382], ["Ga", 0.167, 0.1661, 0.5379], ["Ga", 0.3343, 0.5012, 0.538], ["Ga", 0.4985, 0.8325, 0.5373], ["Ga", 0.4987, 0.3328, 0.539], ["Ga", 0.6658, 0.6651, 0.538], ["Ga", 0.8328, 0.0012, 0.5386], ["Ga", 0.6669, 0.1673, 0.5379], ["Ga", 0.8319, 0.4995, 0.5385], ["Ga", 0.9998, 0.8337, 0.5382], ["Ga", 0.999, 0.3328, 0.5375], ["N", 0.0, 0.5, 0.5245], ["N", 0.1667, 0.8333, 0.5245], ["N", 0.0, 0.0, 0.5245], ["N", 0.1667, 0.3333, 0.5245], ["N", 0.3333, 0.6667, 0.5245], ["N", 0.3333, 0.1667, 0.5245], ["N", 0.5, 0.5, 0.5245], ["N", 0.6667, 0.8333, 0.5245], ["N", 0.5, 0.0, 0.5245], ["N", 0.6667, 0.3333, 0.5245], ["N", 0.8333, 0.6667, 0.5245], ["N", 0.8333, 0.1667, 0.5245], ["Ga", 0.0, 0.5, 0.4832], ["Ga", 0.1667, 0.8333, 0.4832], ["Ga", 0.0, 0.0, 0.4832], ["Ga", 0.1667, 0.3333, 0.4832], ["Ga", 0.3333, 0.6667, 0.4832], ["Ga", 0.3333, 0.1667, 0.4832], ["Ga", 0.5, 0.5, 0.4832], ["Ga", 0.6667, 0.8333, 0.4832], ["Ga", 0.5, 0.0, 0.4832], ["Ga", 0.6667, 0.3333, 0.4832], ["Ga", 0.8333, 0.6667, 0.4832], ["Ga", 0.8333, 0.1667, 0.4832], ["N", 0.1667, 0.6667, 0.4696], ["N", 0.3333, 1.0, 0.4696], ["N", 0.1667, 0.1667, 0.4696], ["N", 0.3333, 0.5, 0.4696], ["N", 0.5, 0.8333, 0.4696], ["N", 0.5, 0.3333, 0.4696], ["N", 0.6667, 0.6667, 0.4696], ["N", 0.8333, 1.0, 0.4696], ["N", 0.6667, 0.1667, 0.4696], ["N", 0.8333, 0.5, 0.4696], ["N", 0.0, 0.8333, 0.4696], ["N", 1.0, 0.3333, 0.4696], ["Ga", 0.1667, 0.6667, 0.4283], ["Ga", 0.3333, 1.0, 0.4283], ["Ga", 0.1667, 0.1667, 0.4283], ["Ga", 0.3333, 0.5, 0.4283], ["Ga", 0.5, 0.8333, 0.4283], ["Ga", 0.5, 0.3333, 0.4283], ["Ga", 0.6667, 0.6667, 0.4283], ["Ga", 0.8333, 1.0, 0.4283], ["Ga", 0.6667, 0.1667, 0.4283], ["Ga", 0.8333, 0.5, 0.4283], ["Ga", 0.0, 0.8333, 0.4283], ["Ga", 1.0, 0.3333, 0.4283], ["N", 0.0, 0.5, 0.4148], ["N", 0.1667, 0.8333, 0.4148], ["N", 0.0, 0.0, 0.4148], ["N", 0.1667, 0.3333, 0.4148], ["N", 0.3333, 0.6667, 0.4148], ["N", 0.3333, 0.1667, 0.4148], ["N", 0.5, 0.5, 0.4148], ["N", 0.6667, 0.8333, 0.4148], ["N", 0.5, 0.0, 0.4148], ["N", 0.6667, 0.3333, 0.4148], ["N", 0.8333, 0.6667, 0.4148], ["N", 0.8333, 0.1667, 0.4148], ["Ga", 0.0, 0.5, 0.3734], ["Ga", 0.1667, 0.8333, 0.3734], ["Ga", 0.0, 0.0, 0.3734], ["Ga", 0.1667, 0.3333, 0.3734], ["Ga", 0.3333, 0.6667, 0.3734], ["Ga", 0.3333, 0.1667, 0.3734], ["Ga", 0.5, 0.5, 0.3734], ["Ga", 0.6667, 0.8333, 0.3734], ["Ga", 0.5, 0.0, 0.3734], ["Ga", 0.6667, 0.3333, 0.3734], ["Ga", 0.8333, 0.6667, 0.3734], ["Ga", 0.8333, 0.1667, 0.3734], ["N", 0.1667, 0.6667, 0.3599], ["N", 0.3333, 1.0, 0.3599], ["N", 0.1667, 0.1667, 0.3599], ["N", 0.3333, 0.5, 0.3599], ["N", 0.5, 0.8333, 0.3599], ["N", 0.5, 0.3333, 0.3599], ["N", 0.6667, 0.6667, 0.3599], ["N", 0.8333, 1.0, 0.3599], ["N", 0.6667, 0.1667, 0.3599], ["N", 0.8333, 0.5, 0.3599], ["N", 0.0, 0.8333, 0.3599], ["N", 1.0, 0.3333, 0.3599], ["H", 0.3333, 1.0, 0.3383], ["H", 0.1667, 0.1667, 0.3383], ["H", 0.3333, 0.5, 0.3383], ["H", 0.5, 0.8333, 0.3383], ["H", 0.6667, 0.6667, 0.3383], ["H", 0.6667, 0.1667, 0.3383], ["H", 0.8333, 0.5, 0.3383], ["H", 0.0, 0.8333, 0.3383], ["H", 1.0, 0.3333, 0.3383], ["Ga", 0.9971, 0.4999, 0.0031], ["Ga", 0.1663, 0.832, 0.0002], ["Ga", 0.0005, 0.0008, 0.0001], ["Ga", 0.1604, 0.3321, 0.0007], ["Ga", 0.3361, 0.6603, 0.9986], ["Ga", 0.3368, 0.1666, 0.999], ["Ga", 0.4927, 0.489, 0.0038], ["Ga", 0.6634, 0.828, 0.0005], ["Ga", 0.503, 0.9997, 0.9971], ["Ga", 0.6671, 0.3334, 0.0025], ["Ga", 0.8248, 0.6612, 0.0001], ["Ga", 0.8333, 0.1672, 0.9992], ["N", 0.1712, 0.6663, 0.0126], ["N", 0.3355, 0.9968, 0.0126], ["N", 0.1685, 0.1676, 0.0128], ["N", 0.3278, 0.496, 0.0148], ["N", 0.4966, 0.8312, 0.0124], ["N", 0.4985, 0.3261, 0.016], ["N", 0.6593, 0.6612, 0.0147], ["N", 0.8307, 0.9982, 0.0126], ["N", 0.6663, 0.1639, 0.0129], ["N", 0.8317, 0.5014, 0.0153], ["N", 0.9961, 0.8302, 0.0125], ["N", 0.9957, 0.3297, 0.0151], ["Ga", 0.1685, 0.6672, 0.0545], ["Ga", 0.3347, 0.0001, 0.054], ["Ga", 0.1678, 0.1673, 0.0544], ["Ga", 0.3321, 0.4999, 0.0554], ["Ga", 0.4991, 0.8333, 0.0541], ["Ga", 0.4994, 0.3316, 0.056], ["Ga", 0.6661, 0.6663, 0.0554], ["Ga", 0.8331, 0.0002, 0.0544], ["Ga", 0.6665, 0.1655, 0.0544], ["Ga", 0.8328, 0.5005, 0.0557], ["Ga", 0.9994, 0.8328, 0.0544], ["Ga", 0.9993, 0.3321, 0.0555], ["N", 0.0, 0.5, 0.0684], ["N", 0.1667, 0.8333, 0.0684], ["N", 0.0, 0.0, 0.0684], ["N", 0.1667, 0.3333, 0.0684], ["N", 0.3333, 0.6667, 0.0684], ["N", 0.3333, 0.1667, 0.0684], ["N", 0.5, 0.5, 0.0684], ["N", 0.6667, 0.8333, 0.0684], ["N", 0.5, 0.0, 0.0684], ["N", 0.6667, 0.3333, 0.0684], ["N", 0.8333, 0.6667, 0.0684], ["N", 0.8333, 0.1667, 0.0684], ["Ga", 0.0, 0.5, 0.1098], ["Ga", 0.1667, 0.8333, 0.1098], ["Ga", 0.0, 0.0, 0.1098], ["Ga", 0.1667, 0.3333, 0.1098], ["Ga", 0.3333, 0.6667, 0.1098], ["Ga", 0.3333, 0.1667, 0.1098], ["Ga", 0.5, 0.5, 0.1098], ["Ga", 0.6667, 0.8333, 0.1098], ["Ga", 0.5, 0.0, 0.1098], ["Ga", 0.6667, 0.3333, 0.1098], ["Ga", 0.8333, 0.6667, 0.1098], ["Ga", 0.8333, 0.1667, 0.1098], ["N", 0.1667, 0.6667, 0.1233], ["N", 0.3333, 1.0, 0.1233], ["N", 0.1667, 0.1667, 0.1233], ["N", 0.3333, 0.5, 0.1233], ["N", 0.5, 0.8333, 0.1233], ["N", 0.5, 0.3333, 0.1233], ["N", 0.6667, 0.6667, 0.1233], ["N", 0.8333, 1.0, 0.1233], ["N", 0.6667, 0.1667, 0.1233], ["N", 0.8333, 0.5, 0.1233], ["N", 0.0, 0.8333, 0.1233], ["N", 1.0, 0.3333, 0.1233], ["Ga", 0.1667, 0.6667, 0.1647], ["Ga", 0.3333, 1.0, 0.1647], ["Ga", 0.1667, 0.1667, 0.1647], ["Ga", 0.3333, 0.5, 0.1647], ["Ga", 0.5, 0.8333, 0.1647], ["Ga", 0.5, 0.3333, 0.1647], ["Ga", 0.6667, 0.6667, 0.1647], ["Ga", 0.8333, 1.0, 0.1647], ["Ga", 0.6667, 0.1667, 0.1647], ["Ga", 0.8333, 0.5, 0.1647], ["Ga", 0.0, 0.8333, 0.1647], ["Ga", 1.0, 0.3333, 0.1647], ["N", 0.0, 0.5, 0.1782], ["N", 0.1667, 0.8333, 0.1782], ["N", 0.0, 0.0, 0.1782], ["N", 0.1667, 0.3333, 0.1782], ["N", 0.3333, 0.6667, 0.1782], ["N", 0.3333, 0.1667, 0.1782], ["N", 0.5, 0.5, 0.1782], ["N", 0.6667, 0.8333, 0.1782], ["N", 0.5, 0.0, 0.1782], ["N", 0.6667, 0.3333, 0.1782], ["N", 0.8333, 0.6667, 0.1782], ["N", 0.8333, 0.1667, 0.1782], ["Ga", 0.0, 0.5, 0.2195], ["Ga", 0.1667, 0.8333, 0.2195], ["Ga", 0.0, 0.0, 0.2195], ["Ga", 0.1667, 0.3333, 0.2195], ["Ga", 0.3333, 0.6667, 0.2195], ["Ga", 0.3333, 0.1667, 0.2195], ["Ga", 0.5, 0.5, 0.2195], ["Ga", 0.6667, 0.8333, 0.2195], ["Ga", 0.5, 0.0, 0.2195], ["Ga", 0.6667, 0.3333, 0.2195], ["Ga", 0.8333, 0.6667, 0.2195], ["Ga", 0.8333, 0.1667, 0.2195], ["N", 0.1667, 0.6667, 0.2331], ["N", 0.3333, 1.0, 0.2331], ["N", 0.1667, 0.1667, 0.2331], ["N", 0.3333, 0.5, 0.2331], ["N", 0.5, 0.8333, 0.2331], ["N", 0.5, 0.3333, 0.2331], ["N", 0.6667, 0.6667, 0.2331], ["N", 0.8333, 1.0, 0.2331], ["N", 0.6667, 0.1667, 0.2331], ["N", 0.8333, 0.5, 0.2331], ["N", 0.0, 0.8333, 0.2331], ["N", 1.0, 0.3333, 0.2331], ["H", 0.3333, 1.0, 0.2546], ["H", 0.1667, 0.1667, 0.2546], ["H", 0.3333, 0.5, 0.2546], ["H", 0.5, 0.8333, 0.2546], ["H", 0.6667, 0.6667, 0.2546], ["H", 0.6667, 0.1667, 0.2546], ["H", 0.8333, 0.5, 0.2546], ["H", 0.0, 0.8333, 0.2546], ["H", 1.0, 0.3333, 0.2546], ["O", 0.3748, 0.6291, 0.9592], ["Nb", 0.1465, 0.5017, 0.6526], ["O", 0.507, 0.9764, 0.6274], ["Nb", 0.5095, 0.5556, 0.8224], ["O", 0.7887, 0.4121, 0.809], ["O", 0.0014, 0.0384, 0.6309], ["O", 0.4, 0.5816, 0.6901], ["O", 0.2916, 0.6667, 0.7306], ["O", 0.8244, 0.794, 0.7615], ["O", 0.495, 0.307, 0.9185], ["O", 0.8349, 0.236, 0.6309], ["O", 0.8038, 0.3757, 0.8696], ["O", 0.8437, 0.2182, 0.8213], ["O", 0.2184, 0.2482, 0.8589], ["Si", 0.984, 0.36, 0.9496], ["O", 0.007, 0.0271, 0.9617], ["O", 0.2751, 0.0349, 0.8471], ["Si", 0.0785, 0.8744, 0.7068], ["N", 0.0137, 0.1456, 0.749], ["Nb", 0.5382, 0.82, 0.8738], ["O", 0.6501, 0.3458, 0.9644], ["O", 0.6724, 0.5324, 0.7323], ["O", 0.3472, 0.0904, 0.7963], ["O", 0.5328, 0.5729, 0.9283], ["O", 0.3226, 0.0193, 0.9138], ["Si", 0.1381, 0.5264, 0.8988], ["Nb", 0.3804, 0.99, 0.8213], ["O", 0.249, 0.4121, 0.731], ["N", 0.2972, 0.1553, 0.6364], ["Si", 0.9087, 0.3904, 0.7405], ["O", 0.691, 0.7834, 0.6783], ["O", 0.1786, 0.8122, 0.7146], ["Nb", 0.1142, 0.1839, 0.6557], ["O", 0.4305, 0.4097, 0.9677], ["O", 0.2433, 0.7964, 0.8126], ["O", 0.4986, 0.6355, 0.7441], ["Si", 0.5065, 0.995, 0.6605], ["O", 0.7153, 0.2337, 0.9181], ["O", 0.7496, 0.3477, 0.7357], ["Nb", 0.1663, 0.8432, 0.923], ["O", 0.7983, 0.9851, 0.9212], ["O", 0.3659, 0.3467, 0.8124], ["O", 0.8568, 0.2025, 0.9593], ["O", 0.6071, 0.5046, 0.7912], ["O", 0.1735, 0.8617, 0.6313], ["O", 0.0768, 0.3357, 0.6741], ["O", 0.5472, 0.9829, 0.8053], ["Nb", 0.6762, 0.3999, 0.7038], ["Nb", 0.6752, 0.3556, 0.8415], ["O", 0.6067, 0.7767, 0.6269], ["O", 0.6327, 0.3021, 0.633], ["Nb", 0.5111, 0.7134, 0.6603], ["O", 0.0534, 0.4931, 0.8125], ["O", 0.4904, 0.8546, 0.6756], ["O", 0.6479, 0.1274, 0.6714], ["O", 0.1266, 0.5537, 0.8653], ["O", 0.5899, 0.0069, 0.8904], ["O", 0.1355, 0.9733, 0.6784], ["Nb", 0.7883, 0.691, 0.6687], ["O", 0.5145, 0.7866, 0.9146], ["Si", 0.2431, 0.9912, 0.6525], ["N", 0.6422, 0.513, 0.6748], ["Si", 0.1768, 0.2723, 0.8905], ["Si", 0.3556, 0.1688, 0.9288], ["O", 0.3239, 0.6372, 0.6344], ["Si", 0.9041, 0.364, 0.8036], ["O", 0.1577, 0.3413, 0.6287], ["O", 0.5451, 0.1719, 0.8397], ["N", 0.9826, 0.4059, 0.9141], ["O", 0.4645, 0.4779, 0.6338], ["O", 0.7862, 0.499, 0.9136], ["O", 0.3715, 0.0011, 0.6704], ["Si", 0.3635, 0.5729, 0.7238], ["Nb", 0.7248, 0.0212, 0.8157], ["N", 0.0224, 0.8785, 0.9122], ["Si", 0.5267, 0.7054, 0.9421], ["Nb", 0.6456, 0.4724, 0.9403], ["Nb", 0.2487, 0.1696, 0.8249], ["O", 0.5957, 0.7133, 0.8014], ["O", 0.9187, 0.3349, 0.7714], ["Nb", 0.6667, 0.0485, 0.9267], ["O", 0.0708, 0.9453, 0.7361], ["N", 0.1381, 0.3616, 0.9602], ["Nb", 0.3044, 0.4127, 0.9403], ["O", 0.9493, 0.3084, 0.7181], ["O", 0.0166, 0.5567, 0.7357], ["O", 0.8196, 0.9876, 0.7891], ["O", 0.7633, 0.624, 0.9633], ["O", 0.0054, 0.1015, 0.6893], ["N", 0.2856, 0.2952, 0.6813], ["O", 0.8043, 0.3884, 0.6765], ["Si", 0.824, 0.3808, 0.9038], ["O", 0.0224, 0.5155, 0.6301], ["O", 0.5327, 0.658, 0.8588], ["Si", 0.738, 0.2665, 0.6519], ["Nb", 0.0844, 0.2545, 0.7155], ["O", 0.5056, 0.2602, 0.6944], ["Nb", 0.651, 0.6307, 0.7618], ["Si", 0.1544, 0.6575, 0.7168], ["O", 0.3836, 0.8001, 0.8553], ["Nb", 0.4373, 0.3321, 0.6605], ["O", 0.0912, 0.0669, 0.802], ["O", 0.5487, 0.004, 0.9581], ["O", 0.6007, 0.4684, 0.8468], ["O", 0.6506, 0.8089, 0.9622], ["O", 0.8383, 0.6966, 0.6314], ["O", 0.3309, 0.5637, 0.8206], ["Nb", 0.9896, 0.0252, 0.9232], ["O", 0.1852, 0.6836, 0.9113], ["O", 0.1409, 0.6005, 0.6845], ["N", 0.2376, 0.4452, 0.9018], ["O", 0.0115, 0.1636, 0.8934], ["Nb", 0.9826, 0.9902, 0.7669], ["O", 0.9272, 0.7425, 0.6973], ["O", 0.3409, 0.1313, 0.9617], ["N", 0.2267, 0.2114, 0.9203], ["Nb", 0.2169, 0.6298, 0.8306], ["O", 0.1569, 0.8238, 0.961], ["O", 0.7039, 0.9305, 0.8499], ["O", 0.9764, 0.4843, 0.9653]]}, "structure_after_r2scan": {"lattice_angstrom": [[9.567, 5.524, 0.0], [-9.567, 5.524, 0.0], [0.0, 0.0, 47.319]], "sites_fractional": [["Ga", 0.0009, 0.4989, 0.5919], ["Ga", 0.1685, 0.8362, 0.593], ["Ga", 0.9994, 0.0015, 0.5928], ["Ga", 0.1677, 0.3325, 0.5899], ["Ga", 0.3356, 0.6661, 0.5935], ["Ga", 0.33, 0.1636, 0.5953], ["Ga", 0.4997, 0.5003, 0.5956], ["Ga", 0.6634, 0.8312, 0.5903], ["Ga", 0.5008, 0.9979, 0.59], ["Ga", 0.6622, 0.3273, 0.5948], ["Ga", 0.8342, 0.6676, 0.5932], ["Ga", 0.8322, 0.1727, 0.594], ["N", 0.1691, 0.6687, 0.5801], ["N", 0.3344, 0.0025, 0.5792], ["N", 0.1678, 0.1652, 0.5787], ["N", 0.337, 0.5015, 0.5794], ["N", 0.4959, 0.8283, 0.5775], ["N", 0.4978, 0.3325, 0.5815], ["N", 0.6664, 0.6623, 0.5793], ["N", 0.8314, 0.003, 0.5805], ["N", 0.6666, 0.168, 0.5785], ["N", 0.8312, 0.4972, 0.581], ["N", 1.0, 0.8344, 0.5797], ["N", 0.0006, 0.3335, 0.5784], ["Ga", 0.1678, 0.6675, 0.5384], ["Ga", 0.3333, 0.0011, 0.5382], ["Ga", 0.1675, 0.1661, 0.5379], ["Ga", 0.3351, 0.5011, 0.5382], ["Ga", 0.4987, 0.8321, 0.5372], ["Ga", 0.4994, 0.3332, 0.5394], ["Ga", 0.6661, 0.6648, 0.5383], ["Ga", 0.8335, 0.0014, 0.5385], ["Ga", 0.6673, 0.1676, 0.5379], ["Ga", 0.8324, 0.4992, 0.5388], ["Ga", 1.0, 0.8336, 0.5384], ["Ga", 0.9996, 0.333, 0.5377], ["N", 0.0, 0.5, 0.5245], ["N", 0.1667, 0.8333, 0.5245], ["N", 0.0, 0.0, 0.5245], ["N", 0.1667, 0.3333, 0.5245], ["N", 0.3333, 0.6667, 0.5245], ["N", 0.3333, 0.1667, 0.5245], ["N", 0.5, 0.5, 0.5245], ["N", 0.6667, 0.8333, 0.5245], ["N", 0.5, 0.0, 0.5245], ["N", 0.6667, 0.3333, 0.5245], ["N", 0.8333, 0.6667, 0.5245], ["N", 0.8333, 0.1667, 0.5245], ["Ga", 0.0, 0.5, 0.4832], ["Ga", 0.1667, 0.8333, 0.4832], ["Ga", 0.0, 0.0, 0.4832], ["Ga", 0.1667, 0.3333, 0.4832], ["Ga", 0.3333, 0.6667, 0.4832], ["Ga", 0.3333, 0.1667, 0.4832], ["Ga", 0.5, 0.5, 0.4832], ["Ga", 0.6667, 0.8333, 0.4832], ["Ga", 0.5, 0.0, 0.4832], ["Ga", 0.6667, 0.3333, 0.4832], ["Ga", 0.8333, 0.6667, 0.4832], ["Ga", 0.8333, 0.1667, 0.4832], ["N", 0.1667, 0.6667, 0.4696], ["N", 0.3333, 1.0, 0.4696], ["N", 0.1667, 0.1667, 0.4696], ["N", 0.3333, 0.5, 0.4696], ["N", 0.5, 0.8333, 0.4696], ["N", 0.5, 0.3333, 0.4696], ["N", 0.6667, 0.6667, 0.4696], ["N", 0.8333, 1.0, 0.4696], ["N", 0.6667, 0.1667, 0.4696], ["N", 0.8333, 0.5, 0.4696], ["N", 0.0, 0.8333, 0.4696], ["N", 1.0, 0.3333, 0.4696], ["Ga", 0.1667, 0.6667, 0.4283], ["Ga", 0.3333, 1.0, 0.4283], ["Ga", 0.1667, 0.1667, 0.4283], ["Ga", 0.3333, 0.5, 0.4283], ["Ga", 0.5, 0.8333, 0.4283], ["Ga", 0.5, 0.3333, 0.4283], ["Ga", 0.6667, 0.6667, 0.4283], ["Ga", 0.8333, 1.0, 0.4283], ["Ga", 0.6667, 0.1667, 0.4283], ["Ga", 0.8333, 0.5, 0.4283], ["Ga", 0.0, 0.8333, 0.4283], ["Ga", 1.0, 0.3333, 0.4283], ["N", 0.0, 0.5, 0.4148], ["N", 0.1667, 0.8333, 0.4148], ["N", 0.0, 0.0, 0.4148], ["N", 0.1667, 0.3333, 0.4148], ["N", 0.3333, 0.6667, 0.4148], ["N", 0.3333, 0.1667, 0.4148], ["N", 0.5, 0.5, 0.4148], ["N", 0.6667, 0.8333, 0.4148], ["N", 0.5, 0.0, 0.4148], ["N", 0.6667, 0.3333, 0.4148], ["N", 0.8333, 0.6667, 0.4148], ["N", 0.8333, 0.1667, 0.4148], ["Ga", 0.0, 0.5, 0.3734], ["Ga", 0.1667, 0.8333, 0.3734], ["Ga", 0.0, 0.0, 0.3734], ["Ga", 0.1667, 0.3333, 0.3734], ["Ga", 0.3333, 0.6667, 0.3734], ["Ga", 0.3333, 0.1667, 0.3734], ["Ga", 0.5, 0.5, 0.3734], ["Ga", 0.6667, 0.8333, 0.3734], ["Ga", 0.5, 0.0, 0.3734], ["Ga", 0.6667, 0.3333, 0.3734], ["Ga", 0.8333, 0.6667, 0.3734], ["Ga", 0.8333, 0.1667, 0.3734], ["N", 0.1667, 0.6667, 0.3599], ["N", 0.3333, 1.0, 0.3599], ["N", 0.1667, 0.1667, 0.3599], ["N", 0.3333, 0.5, 0.3599], ["N", 0.5, 0.8333, 0.3599], ["N", 0.5, 0.3333, 0.3599], ["N", 0.6667, 0.6667, 0.3599], ["N", 0.8333, 1.0, 0.3599], ["N", 0.6667, 0.1667, 0.3599], ["N", 0.8333, 0.5, 0.3599], ["N", 0.0, 0.8333, 0.3599], ["N", 1.0, 0.3333, 0.3599], ["H", 0.3333, 1.0, 0.3383], ["H", 0.1667, 0.1667, 0.3383], ["H", 0.3333, 0.5, 0.3383], ["H", 0.5, 0.8333, 0.3383], ["H", 0.6667, 0.6667, 0.3383], ["H", 0.6667, 0.1667, 0.3383], ["H", 0.8333, 0.5, 0.3383], ["H", 0.0, 0.8333, 0.3383], ["H", 1.0, 0.3333, 0.3383], ["Ga", 0.9988, 0.5026, 0.0021], ["Ga", 0.1685, 0.8346, 0.9996], ["Ga", 0.0025, 0.004, 0.9993], ["Ga", 0.163, 0.3362, 0.9997], ["Ga", 0.339, 0.6644, 0.9985], ["Ga", 0.3377, 0.1684, 0.999], ["Ga", 0.4935, 0.4911, 0.004], ["Ga", 0.6665, 0.8315, 0.0012], ["Ga", 0.5057, 0.0029, 0.9973], ["Ga", 0.6683, 0.3364, 0.0018], ["Ga", 0.8266, 0.6637, 0.9996], ["Ga", 0.8362, 0.1712, 0.9986], ["N", 0.1726, 0.6687, 0.0123], ["N", 0.3372, 0.9992, 0.0125], ["N", 0.1699, 0.1708, 0.0125], ["N", 0.329, 0.4991, 0.0147], ["N", 0.4993, 0.8345, 0.0127], ["N", 0.4999, 0.3283, 0.0158], ["N", 0.6613, 0.6628, 0.0147], ["N", 0.834, 0.0027, 0.0125], ["N", 0.6694, 0.1679, 0.0126], ["N", 0.8338, 0.5039, 0.0148], ["N", 0.9982, 0.8331, 0.012], ["N", 0.9979, 0.333, 0.0145], ["Ga", 0.1685, 0.6674, 0.0543], ["Ga", 0.3347, 0.0002, 0.054], ["Ga", 0.1678, 0.1679, 0.0542], ["Ga", 0.3319, 0.5001, 0.0554], ["Ga", 0.4991, 0.8336, 0.0542], ["Ga", 0.4996, 0.3318, 0.0559], ["Ga", 0.6664, 0.6663, 0.0554], ["Ga", 0.8338, 0.0012, 0.0543], ["Ga", 0.667, 0.1663, 0.0543], ["Ga", 0.8331, 0.5008, 0.0554], ["Ga", 0.9995, 0.8332, 0.0541], ["Ga", 0.9996, 0.3326, 0.0551], ["N", 0.0, 0.5, 0.0684], ["N", 0.1667, 0.8333, 0.0684], ["N", 0.0, 0.0, 0.0684], ["N", 0.1667, 0.3333, 0.0684], ["N", 0.3333, 0.6667, 0.0684], ["N", 0.3333, 0.1667, 0.0684], ["N", 0.5, 0.5, 0.0684], ["N", 0.6667, 0.8333, 0.0684], ["N", 0.5, 0.0, 0.0684], ["N", 0.6667, 0.3333, 0.0684], ["N", 0.8333, 0.6667, 0.0684], ["N", 0.8333, 0.1667, 0.0684], ["Ga", 0.0, 0.5, 0.1098], ["Ga", 0.1667, 0.8333, 0.1098], ["Ga", 0.0, 0.0, 0.1098], ["Ga", 0.1667, 0.3333, 0.1098], ["Ga", 0.3333, 0.6667, 0.1098], ["Ga", 0.3333, 0.1667, 0.1098], ["Ga", 0.5, 0.5, 0.1098], ["Ga", 0.6667, 0.8333, 0.1098], ["Ga", 0.5, 0.0, 0.1098], ["Ga", 0.6667, 0.3333, 0.1098], ["Ga", 0.8333, 0.6667, 0.1098], ["Ga", 0.8333, 0.1667, 0.1098], ["N", 0.1667, 0.6667, 0.1233], ["N", 0.3333, 1.0, 0.1233], ["N", 0.1667, 0.1667, 0.1233], ["N", 0.3333, 0.5, 0.1233], ["N", 0.5, 0.8333, 0.1233], ["N", 0.5, 0.3333, 0.1233], ["N", 0.6667, 0.6667, 0.1233], ["N", 0.8333, 1.0, 0.1233], ["N", 0.6667, 0.1667, 0.1233], ["N", 0.8333, 0.5, 0.1233], ["N", 0.0, 0.8333, 0.1233], ["N", 1.0, 0.3333, 0.1233], ["Ga", 0.1667, 0.6667, 0.1647], ["Ga", 0.3333, 1.0, 0.1647], ["Ga", 0.1667, 0.1667, 0.1647], ["Ga", 0.3333, 0.5, 0.1647], ["Ga", 0.5, 0.8333, 0.1647], ["Ga", 0.5, 0.3333, 0.1647], ["Ga", 0.6667, 0.6667, 0.1647], ["Ga", 0.8333, 1.0, 0.1647], ["Ga", 0.6667, 0.1667, 0.1647], ["Ga", 0.8333, 0.5, 0.1647], ["Ga", 0.0, 0.8333, 0.1647], ["Ga", 1.0, 0.3333, 0.1647], ["N", 0.0, 0.5, 0.1782], ["N", 0.1667, 0.8333, 0.1782], ["N", 0.0, 0.0, 0.1782], ["N", 0.1667, 0.3333, 0.1782], ["N", 0.3333, 0.6667, 0.1782], ["N", 0.3333, 0.1667, 0.1782], ["N", 0.5, 0.5, 0.1782], ["N", 0.6667, 0.8333, 0.1782], ["N", 0.5, 0.0, 0.1782], ["N", 0.6667, 0.3333, 0.1782], ["N", 0.8333, 0.6667, 0.1782], ["N", 0.8333, 0.1667, 0.1782], ["Ga", 0.0, 0.5, 0.2195], ["Ga", 0.1667, 0.8333, 0.2195], ["Ga", 0.0, 0.0, 0.2195], ["Ga", 0.1667, 0.3333, 0.2195], ["Ga", 0.3333, 0.6667, 0.2195], ["Ga", 0.3333, 0.1667, 0.2195], ["Ga", 0.5, 0.5, 0.2195], ["Ga", 0.6667, 0.8333, 0.2195], ["Ga", 0.5, 0.0, 0.2195], ["Ga", 0.6667, 0.3333, 0.2195], ["Ga", 0.8333, 0.6667, 0.2195], ["Ga", 0.8333, 0.1667, 0.2195], ["N", 0.1667, 0.6667, 0.2331], ["N", 0.3333, 1.0, 0.2331], ["N", 0.1667, 0.1667, 0.2331], ["N", 0.3333, 0.5, 0.2331], ["N", 0.5, 0.8333, 0.2331], ["N", 0.5, 0.3333, 0.2331], ["N", 0.6667, 0.6667, 0.2331], ["N", 0.8333, 1.0, 0.2331], ["N", 0.6667, 0.1667, 0.2331], ["N", 0.8333, 0.5, 0.2331], ["N", 0.0, 0.8333, 0.2331], ["N", 1.0, 0.3333, 0.2331], ["H", 0.3333, 1.0, 0.2546], ["H", 0.1667, 0.1667, 0.2546], ["H", 0.3333, 0.5, 0.2546], ["H", 0.5, 0.8333, 0.2546], ["H", 0.6667, 0.6667, 0.2546], ["H", 0.6667, 0.1667, 0.2546], ["H", 0.8333, 0.5, 0.2546], ["H", 0.0, 0.8333, 0.2546], ["H", 1.0, 0.3333, 0.2546], ["O", 0.3819, 0.6385, 0.9594], ["Nb", 0.157, 0.4968, 0.6529], ["O", 0.5239, 0.9753, 0.6265], ["Nb", 0.5573, 0.5737, 0.8281], ["O", 0.8994, 0.4824, 0.8133], ["O", 0.0121, 0.0381, 0.6309], ["O", 0.4288, 0.5785, 0.6924], ["O", 0.3108, 0.6525, 0.7321], ["O", 0.842, 0.7939, 0.7612], ["O", 0.4963, 0.3157, 0.9191], ["O", 0.8418, 0.2342, 0.6305], ["O", 0.8023, 0.3736, 0.8665], ["O", 0.9264, 0.2572, 0.8228], ["O", 0.2342, 0.2557, 0.8588], ["Si", 0.9889, 0.3684, 0.9474], ["O", 0.0103, 0.0327, 0.961], ["O", 0.3505, 0.0849, 0.8328], ["Si", 0.1043, 0.8711, 0.7074], ["N", 0.0114, 0.1305, 0.7474], ["Nb", 0.5837, 0.8457, 0.8769], ["O", 0.6554, 0.3532, 0.9638], ["O", 0.6936, 0.516, 0.7374], ["O", 0.4107, 0.0586, 0.7751], ["O", 0.5405, 0.5788, 0.9292], ["O", 0.33, 0.0271, 0.9136], ["Si", 0.1449, 0.5343, 0.8963], ["Nb", 0.454, 0.0221, 0.8071], ["O", 0.2751, 0.3991, 0.7324], ["N", 0.3083, 0.1528, 0.6367], ["Si", 0.9374, 0.3979, 0.7416], ["O", 0.7097, 0.7742, 0.6764], ["O", 0.2082, 0.8121, 0.7147], ["Nb", 0.1316, 0.1803, 0.6556], ["O", 0.4248, 0.4138, 0.9683], ["O", 0.3248, 0.8192, 0.8127], ["O", 0.5229, 0.6185, 0.7467], ["Si", 0.5197, 0.981, 0.6598], ["O", 0.7234, 0.2466, 0.9179], ["O", 0.7751, 0.3377, 0.7355], ["Nb", 0.1747, 0.8486, 0.9224], ["O", 0.8041, 0.9916, 0.9199], ["O", 0.416, 0.3704, 0.8117], ["O", 0.8616, 0.2092, 0.958], ["O", 0.6843, 0.5227, 0.8002], ["O", 0.1838, 0.86, 0.6311], ["O", 0.0969, 0.3312, 0.6749], ["O", 0.6256, 0.0097, 0.801], ["Nb", 0.689, 0.3882, 0.7061], ["Nb", 0.723, 0.4015, 0.8324], ["O", 0.6168, 0.78, 0.6268], ["O", 0.6376, 0.296, 0.6343], ["Nb", 0.5244, 0.6942, 0.6592], ["O", 0.1452, 0.5137, 0.8064], ["O", 0.4993, 0.8371, 0.6736], ["O", 0.6596, 0.1147, 0.6712], ["O", 0.139, 0.5672, 0.8625], ["O", 0.6016, 0.0217, 0.892], ["O", 0.1568, 0.9708, 0.679], ["Nb", 0.8087, 0.6832, 0.6701], ["O", 0.531, 0.7967, 0.9159], ["Si", 0.2594, 0.9889, 0.6524], ["N", 0.6592, 0.5057, 0.6782], ["Si", 0.1826, 0.2787, 0.8898], ["Si", 0.3588, 0.1741, 0.9289], ["O", 0.3303, 0.6297, 0.6342], ["Si", 0.9814, 0.401, 0.8044], ["O", 0.1698, 0.3381, 0.6288], ["O", 0.613, 0.2248, 0.8202], ["N", 0.9877, 0.4142, 0.9117], ["O", 0.4859, 0.4896, 0.636], ["O", 0.7922, 0.5063, 0.9112], ["O", 0.3881, 0.9948, 0.6692], ["Si", 0.3891, 0.5626, 0.726], ["Nb", 0.795, 0.0612, 0.8182], ["N", 0.0325, 0.8873, 0.9116], ["Si", 0.5357, 0.7119, 0.9432], ["Nb", 0.6568, 0.4798, 0.9388], ["Nb", 0.2822, 0.2024, 0.8243], ["O", 0.6129, 0.7015, 0.7997], ["O", 0.9481, 0.3466, 0.7726], ["Nb", 0.6805, 0.0643, 0.928], ["O", 0.0964, 0.9448, 0.7361], ["N", 0.1416, 0.368, 0.9589], ["Nb", 0.3087, 0.4168, 0.9395], ["O", 0.9914, 0.327, 0.7194], ["O", 0.0377, 0.5653, 0.7366], ["O", 0.881, 0.9843, 0.7991], ["O", 0.7716, 0.6299, 0.9624], ["O", 0.0246, 0.0981, 0.6891], ["N", 0.3037, 0.2908, 0.682], ["O", 0.8132, 0.376, 0.6775], ["Si", 0.8272, 0.3861, 0.9003], ["O", 0.0317, 0.5106, 0.6308], ["O", 0.6126, 0.7047, 0.8598], ["Si", 0.7442, 0.2576, 0.6525], ["Nb", 0.1068, 0.2517, 0.7155], ["O", 0.5175, 0.2511, 0.6955], ["Nb", 0.6818, 0.6263, 0.7658], ["Si", 0.18, 0.6555, 0.7178], ["O", 0.4174, 0.7895, 0.8608], ["Nb", 0.4573, 0.3292, 0.6622], ["O", 0.1567, 0.1011, 0.7954], ["O", 0.5579, 0.013, 0.9588], ["O", 0.628, 0.4761, 0.852], ["O", 0.6606, 0.8146, 0.9631], ["O", 0.8443, 0.683, 0.6321], ["O", 0.3762, 0.5637, 0.8333], ["Nb", 0.9975, 0.0325, 0.9224], ["O", 0.1913, 0.6899, 0.9097], ["O", 0.1601, 0.595, 0.6856], ["N", 0.243, 0.4512, 0.9006], ["O", 0.018, 0.1672, 0.8913], ["Nb", 0.0107, 0.9929, 0.7667], ["O", 0.9521, 0.7399, 0.698], ["O", 0.343, 0.1365, 0.9618], ["N", 0.2291, 0.2153, 0.9197], ["Nb", 0.2713, 0.6489, 0.8325], ["O", 0.1667, 0.8298, 0.9604], ["O", 0.7453, 0.9798, 0.853], ["O", 0.9805, 0.4898, 0.9641]]}, "definitions": "The barrier for holes is the channel's valence edge less the insulator's, and that for electrons is the insulator's conduction edge less the channel's. By our own rule, the glass's valence edge passes over one filled level for every 20 anions, which in oxides usually puts it 0.2 to 0.7 eV under the highest, and with nitrogen can put it further. Its conduction edge passes over up to as many empty levels that are spread over fewer than ten atoms.", "run_times": ["r²SCAN and HSE06 on the channel's crystal (4 atoms): 11 s on 16 vCPUs (Intel Xeon).", "melt, quench and vibrations of the glass with PET-MAD, 6 runs (102 atoms): 2,163 to 2,194 s each on 4 vCPUs (AMD EPYC).", "r²SCAN relaxation of the glass in the DFT code, 6 runs (102 atoms): 288 to 821 s each on 16 vCPUs (Intel Xeon).", "levels of the glass in the DFT code, once with HSE06 and twice with dielectric-dependent PBE0, 6 runs (102 atoms): 334 to 805 s each on 16 vCPUs (Intel Xeon).", "melt and quench of the insulator on the channel with PET-MAD, 10 runs (288 atoms): 973 to 1,496 s each on 16 vCPUs (AMD EPYC, Intel Xeon).", "r²SCAN relaxation of the stack in the DFT code, 10 runs (378 atoms): 355 to 1,874 s each on 16 vCPUs (Intel Xeon)."]}